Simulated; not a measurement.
{"material": "amorphous SiO₂/largely crystalline HfO₂ with an oxide layer of 50% Al and 50% Dy", "family": "dipole layers between amorphous silica and largely crystalline hafnia", "design": {"dopant": "Al", "codopant": "Dy", "share": 50}, "added_cations_1e14_per_cm2": {"Al": 3.63, "Dy": 3.63}, "method": "Learned potentials made this structure. NEP89 quenched the two films, and PET-MAD relaxed them, and then, with every mass set to 25 u, melted the middle of the stack at 5000 K, held it at 3200 K for 4.5 ps, cooled it to 1400 K in 9 ps and then to 100 K, and relaxed it. r²SCAN in our DFT code at 500 eV (PAW, Γ point, dipole correction) then relaxed it for up to 12 steps, towards 0.12 eV/Å. Atoms tagged 0 stayed where the potentials put them, and those tagged 2 moved as one body. The undoped stacks' and crystalline oxides' values were calculated beforehand in our DFT code, with the same PAW files. A threshold shift is the vacuum step of a blank, which is the same stack with a layer of HfO₂, less this stack's. The learned potential is poor for open 4f shells, so it melted Y in place of Dy, and only the DFT relaxation tells the two apart. There Dy is trivalent, with its 4f electrons held in the core, so their levels are left out of the gap.", "check_against_measurements": "This method missed its check: for six elements, differences between mean shifts were 0.32 V off, where 0.25 was allowed and predicting no change gives 0.44. That supports a large change's direction, and not its size. The other quantities are unchecked. Measured with Al alone, in other stacks: +40 mV for each 10¹⁴/cm² (Suarez-Segovia et al., IEEE Electron Device Letters), and +0.12 V for 0.56 nm of its oxide (Zheng et al., IEEE Transactions on Electron Devices, 2022). Measured with Dy alone, in other stacks: about −0.25 V from a 1 nm cap, of which an unknown share reached the interface (Van Elshocht et al., Journal of Vacuum Science and Technology B 27, 209, 2009).", "limits": "There is no silicon channel, gate metal or fixed charge, and the layer was put at the interface by hand. The potentials have no explicit long-range electrostatics. PET-MAD's energies favour large dipoles more than r²SCAN's do, so it probably exaggerates differences between layers. The slab's free faces can set its gap. The melt's height is fixed by an assumed volume for each oxide, which the added thickness mostly repeats.", "note": "This is one small glass. Its step scatters from glass to glass by 0.6 to 1.2 V, depending on the layer, so only the mean of many is a prediction. A state's shares are as our DFT code divides it among the atoms, and another division would give other shares.", "caution": "Some of these results are doubtful; see the notes after them.", "zero_of_the_shifts": "The blank only adds HfO₂ to HfO₂, which should shift nothing, yet its vacuum step lies 0.26 ± 0.05 V from that of the stack with no layer, for an unknown cause. So the zero of these shifts is unsure by about that much, and those from the blank were mostly more negative than the measured ones. This layer's mean shift is negative from the blank and positive from the stack with no layer, so the calculation doesn't show which way it moves a threshold.", "threshold_shift_of_all_cells_V": {"mean": -0.203, "standard_error": 0.077, "cells": 127, "mean_from_the_stack_with_no_layer": 0.067}, "r2SCAN": {"vacuum_step_hafnia_less_silica_eV": -1.582, "slab_gap_eV": 4.446, "highest_filled_state_shares": {"O": 0.95, "Si": 0.03, "Hf": 0.0, "Dy": 0.02, "Al": 0.0}, "lowest_empty_state_shares": {"O": 0.44, "Si": 0.0, "Hf": 0.53, "Dy": 0.01, "Al": 0.01}, "threshold_shift_V": -0.313, "largest_force_left_eV_per_angstrom": 0.106, "dopants": {"Al": {"effective_coordination_number": 4.07, "oxygen_bond_angstrom": 1.796, "share_of_its_oxygens_on_Si": 0.29, "share_of_its_oxygens_on_Hf": 0.57}, "Dy": {"effective_coordination_number": 4.85, "oxygen_bond_angstrom": 2.251, "share_of_its_oxygens_on_Si": 0.53, "share_of_its_oxygens_on_Hf": 0.37}}, "Si_O_Si_bridges": 43, "oxygens_on_one_Si": 10, "O_O_bonds": 0}, "structure_from_the_learned_potentials": {"cell_angstrom": [10.5, 10.5, 29.0], "elements": "O O O O Si Si O Si Si Si Si O O Si O O O O Si O O O Si O O O Si Si O Si Si Si Si O O O O Si O O O Si O Si O O O O Si O O O O O O Si Si O Si O O O O O Si O O O O Si O O Hf O O O O O O O O O O O O O O Hf O Hf O Hf O O Hf O O O O O Hf Hf O Hf O O O O O Hf O Hf Hf Hf O Hf O Hf O Hf O O O O O O Hf Hf Hf O Hf O O O Hf Hf Hf O O O O Hf Hf O O O Dy O O O O O Dy O Dy Al O Al O Al Al O Dy O", "tags": "11100110101111110100100100100100010101110111101110000011010011101010010111211112112221122211221212112121222222211222121212121112221211212112111211111111111111111111", "positions_angstrom": [[10.068, 2.648, 12.145], [0.058, 8.536, 17.801], [1.586, 3.35, 10.758], [1.158, 9.436, 7.378], [10.282, 9.322, 8.185], [6.245, 6.44, 13.004], [2.174, 1.801, 12.67], [3.871, 9.848, 6.693], [1.15, 3.034, 12.315], [7.702, 5.45, 6.644], [4.092, 0.105, 9.567], [3.817, 6.964, 10.79], [1.44, 5.878, 11.064], [7.731, 9.063, 13.108], [2.341, 6.777, 13.178], [6.418, 5.06, 13.854], [6.388, 6.367, 6.445], [2.297, 9.807, 13.336], [8.786, 3.986, 9.037], [4.925, 8.612, 6.523], [10.239, 4.626, 9.328], [4.45, 1.598, 9.014], [5.206, 7.167, 7.206], [8.195, 0.271, 10.784], [5.641, 7.363, 8.771], [8.546, 9.056, 5.605], [3.462, 6.921, 14.363], [4.771, 2.083, 7.501], [7.656, 3.997, 5.91], [1.206, 4.696, 9.965], [1.164, 9.407, 5.767], [3.706, 4.853, 8.101], [9.131, 0.048, 6.008], [4.833, 4.992, 9.327], [3.899, 6.18, 7.165], [8.146, 3.542, 10.449], [9.299, 10.493, 7.637], [8.798, 3.646, 11.968], [3.914, 0.328, 15.209], [4.842, 7.013, 13.525], [9.624, 7.906, 7.724], [9.602, 9.965, 11.122], [3.809, 4.723, 12.159], [6.552, 0.059, 11.1], [5.585, 10.05, 9.887], [0.422, 7.996, 5.358], [3.029, 0.059, 10.811], [6.258, 6.276, 11.362], [5.189, 6.437, 10.069], [3.931, 3.467, 7.269], [6.352, 2.299, 7.369], [4.395, 0.877, 6.458], [0.125, 0.099, 5.301], [2.744, 9.601, 5.508], [5.827, 1.312, 11.787], [2.012, 0.291, 12.079], [9.46, 7.758, 6.088], [9.156, 8.914, 12.31], [7.792, 2.586, 6.715], [8.871, 6.288, 5.868], [5.793, 2.884, 14.863], [9.156, 5.161, 12.343], [7.331, 7.521, 13.735], [8.246, 1.367, 5.725], [2.777, 9.751, 14.906], [8.867, 2.793, 7.926], [1.255, 4.161, 13.431], [2.251, 5.004, 8.8], [7.91, 5.144, 8.25], [2.91, 6.011, 11.792], [3.472, 9.816, 8.28], [10.22, 9.294, 9.781], [1.875, 2.443, 18.391], [3.146, 5.889, 20.052], [1.502, 9.487, 23.696], [5.814, 6.059, 19.899], [0.618, 0.858, 18.061], [9.36, 7.811, 15.261], [7.653, 3.026, 12.957], [6.745, 5.988, 23.699], [0.511, 9.537, 19.966], [3.117, 4.046, 17.86], [1.817, 7.736, 21.88], [9.56, 9.491, 23.647], [9.557, 5.996, 23.654], [6.814, 9.06, 16.398], [8.555, 4.346, 18.104], [5.598, 0.739, 23.268], [4.347, 4.246, 21.686], [8.189, 5.992, 22.177], [3.188, 9.525, 20.008], [4.267, 7.571, 19.505], [4.347, 0.739, 21.681], [7.073, 4.241, 21.883], [7.187, 5.908, 18.462], [7.072, 0.74, 21.883], [6.02, 4.141, 17.992], [4.303, 5.999, 23.644], [8.618, 5.968, 20.052], [0.42, 3.676, 17.464], [5.601, 4.24, 23.271], [4.549, 0.717, 19.504], [7.071, 7.74, 21.886], [4.499, 4.33, 19.504], [1.82, 0.739, 21.879], [9.599, 0.74, 21.693], [9.559, 2.49, 23.648], [6.746, 9.49, 23.699], [1.818, 4.242, 21.874], [2.935, 9.488, 22.163], [4.304, 9.491, 23.636], [9.83, 0.775, 19.634], [1.773, 9.671, 18.374], [0.355, 0.738, 23.274], [9.598, 4.242, 21.694], [5.597, 7.74, 23.272], [2.675, 7.855, 18.155], [0.355, 4.239, 23.275], [5.583, 9.26, 19.339], [0.352, 7.737, 23.278], [3.13, 0.791, 18.084], [1.501, 5.985, 23.697], [8.472, 9.5, 20.033], [1.502, 2.492, 23.69], [7.948, 2.651, 16.264], [3.202, 2.533, 20.002], [7.201, 2.438, 18.379], [2.938, 5.99, 22.166], [8.187, 9.49, 22.175], [4.304, 2.491, 23.635], [9.995, 4.36, 19.588], [6.746, 2.49, 23.695], [8.429, 0.74, 18.169], [3.445, 8.29, 15.162], [8.189, 2.49, 22.174], [9.798, 7.802, 19.536], [2.936, 2.492, 22.161], [5.684, 2.446, 19.758], [8.47, 2.523, 20.001], [9.6, 7.737, 21.693], [0.548, 6.011, 19.03], [2.277, 5.982, 17.516], [7.236, 9.593, 18.28], [4.347, 7.738, 21.683], [1.474, 9.592, 15.929], [6.945, 6.223, 16.401], [0.007, 5.803, 13.878], [9.099, 4.517, 15.078], [8.118, 7.703, 18.266], [0.447, 0.182, 11.672], [4.446, 6.212, 17.855], [3.386, 5.701, 15.424], [6.02, 0.594, 15.462], [5.949, 0.84, 17.79], [5.332, 3.193, 12.623], [7.664, 7.68, 15.668], [0.534, 2.619, 19.898], [7.565, 3.578, 14.632], [6.543, 9.208, 12.023], [9.381, 3.734, 16.6], [0.312, 8.191, 16.121], [7.584, 10.204, 14.188], [5.224, 4.859, 16.055], [1.069, 6.589, 16.031]]}, "structure_after_r2SCAN": {"cell_angstrom": [10.5, 10.5, 29.0], "elements": "O O O O Si Si O Si Si Si Si O O Si O O O O Si O O O Si O O O Si Si O Si Si Si Si O O O O Si O O O Si O Si O O O O Si O O O O O O Si Si O Si O O O O O Si O O O O Si O O Hf O O O O O O O O O O O O O O Hf O Hf O Hf O O Hf O O O O O Hf Hf O Hf O O O O O Hf O Hf Hf Hf O Hf O Hf O Hf O O O O O O Hf Hf Hf O Hf O O O Hf Hf Hf O O O O Hf Hf O O O Dy O O O O O Dy O Dy Al O Al O Al Al O Dy O", "tags": "11100110101111110100100100100100010101110111101110000011010011101010010111211112112221122211221212112121222222211222121212121112221211212112111211111111111111111111", "positions_angstrom": [[10.127, 2.602, 12.07], [0.213, 8.566, 17.601], [1.642, 3.311, 10.722], [1.158, 9.436, 7.378], [10.282, 9.322, 8.185], [6.338, 6.39, 12.914], [2.207, 1.76, 12.652], [3.871, 9.848, 6.693], [1.202, 2.996, 12.28], [7.702, 5.45, 6.644], [4.141, 0.093, 9.54], [3.846, 6.927, 10.758], [1.459, 5.83, 11.078], [7.822, 8.984, 12.982], [2.423, 6.764, 13.118], [6.524, 5.009, 13.745], [6.388, 6.367, 6.445], [2.416, 9.729, 13.227], [8.786, 3.986, 9.037], [4.925, 8.612, 6.523], [10.244, 4.597, 9.351], [4.45, 1.598, 9.014], [5.206, 7.167, 7.206], [8.254, 0.24, 10.784], [5.641, 7.363, 8.771], [8.546, 9.056, 5.605], [3.562, 6.901, 14.277], [4.771, 2.083, 7.501], [7.656, 3.997, 5.91], [1.219, 4.663, 9.96], [1.164, 9.407, 5.767], [3.706, 4.853, 8.101], [9.131, 0.048, 6.008], [4.853, 4.97, 9.298], [3.899, 6.18, 7.165], [8.13, 3.485, 10.416], [9.299, 10.493, 7.637], [8.852, 3.587, 11.898], [4.087, 0.303, 15.023], [4.944, 6.96, 13.45], [9.624, 7.906, 7.724], [9.667, 9.936, 11.098], [3.859, 4.673, 12.109], [6.609, 0.008, 11.069], [5.654, 10.066, 9.823], [0.422, 7.996, 5.358], [3.091, 0.052, 10.78], [6.318, 6.228, 11.282], [5.217, 6.406, 10.036], [3.931, 3.467, 7.269], [6.352, 2.299, 7.369], [4.395, 0.877, 6.458], [0.125, 0.099, 5.301], [2.744, 9.601, 5.508], [5.875, 1.214, 11.83], [2.074, 0.261, 12.032], [9.46, 7.758, 6.088], [9.241, 8.8, 12.2], [7.792, 2.586, 6.715], [8.871, 6.288, 5.868], [5.891, 2.87, 14.773], [9.204, 5.113, 12.22], [7.434, 7.458, 13.625], [8.246, 1.367, 5.725], [2.942, 9.73, 14.771], [8.867, 2.793, 7.926], [1.294, 4.13, 13.387], [2.251, 5.004, 8.8], [7.91, 5.144, 8.25], [2.96, 5.958, 11.749], [3.472, 9.816, 8.28], [10.29, 9.28, 9.767], [2.078, 2.442, 18.162], [3.345, 5.886, 19.838], [1.724, 9.491, 23.469], [6.006, 6.071, 19.677], [0.815, 0.86, 17.85], [9.504, 7.809, 15.071], [7.736, 2.954, 12.896], [6.966, 5.992, 23.472], [0.719, 9.531, 19.758], [3.318, 4.049, 17.642], [2.038, 7.74, 21.652], [9.782, 9.496, 23.419], [9.778, 6.0, 23.426], [6.967, 9.034, 16.202], [8.745, 4.328, 17.892], [5.819, 0.743, 23.04], [4.569, 4.25, 21.459], [8.411, 5.996, 21.95], [3.394, 9.534, 19.784], [4.46, 7.57, 19.28], [4.568, 0.743, 21.454], [7.294, 4.245, 21.656], [7.39, 5.887, 18.263], [7.293, 0.744, 21.656], [6.206, 4.136, 17.815], [4.524, 6.003, 23.417], [8.821, 5.964, 19.834], [0.601, 3.655, 17.242], [5.823, 4.244, 23.044], [4.748, 0.706, 19.276], [7.293, 7.744, 21.658], [4.687, 4.329, 19.294], [2.042, 0.743, 21.652], [9.821, 0.744, 21.466], [9.78, 2.494, 23.421], [6.967, 9.494, 23.472], [2.039, 4.247, 21.646], [3.156, 9.492, 21.936], [4.526, 9.495, 23.409], [10.032, 0.763, 19.406], [1.966, 9.67, 18.161], [0.576, 0.742, 23.047], [9.82, 4.247, 21.467], [5.818, 7.744, 23.044], [2.843, 7.847, 17.954], [0.577, 4.243, 23.047], [5.78, 9.245, 19.108], [0.574, 7.741, 23.05], [3.332, 0.789, 17.857], [1.723, 5.989, 23.47], [8.673, 9.487, 19.804], [1.723, 2.496, 23.463], [8.116, 2.636, 16.074], [3.411, 2.534, 19.77], [7.394, 2.425, 18.172], [3.159, 5.994, 21.938], [8.409, 9.494, 21.948], [4.526, 2.495, 23.408], [10.196, 4.34, 19.368], [6.967, 2.494, 23.468], [8.623, 0.727, 17.951], [3.592, 8.27, 15.074], [8.411, 2.494, 21.946], [9.996, 7.792, 19.315], [3.158, 2.496, 21.934], [5.898, 2.419, 19.554], [8.688, 2.531, 19.775], [9.821, 7.741, 21.466], [0.735, 6.004, 18.806], [2.442, 5.984, 17.307], [7.432, 9.58, 18.062], [4.568, 7.743, 21.456], [1.633, 9.606, 15.78], [7.094, 6.185, 16.227], [0.082, 5.844, 13.692], [9.212, 4.547, 14.917], [8.315, 7.685, 18.022], [0.502, 0.141, 11.672], [4.613, 6.212, 17.654], [3.48, 5.67, 15.315], [6.19, 0.601, 15.266], [6.142, 0.824, 17.577], [5.42, 3.149, 12.561], [7.825, 7.635, 15.53], [0.753, 2.62, 19.683], [7.676, 3.594, 14.524], [6.615, 9.104, 11.912], [9.561, 3.714, 16.394], [0.455, 8.206, 15.93], [7.718, 10.176, 14.004], [5.339, 4.836, 15.913], [1.205, 6.616, 15.846]]}, "notes_on_the_results": {"known_limit": "Where our DFT code holds a lanthanide's 4f shell in the core, it uses pslibrary's PAW files with an added f projector. That projector was set by agreement with VASP, so a repeat in VASP isn't wholly independent. "}, "run_times": ["melt and quench of 2 cells with the learned potential PET-MAD, 64 runs (164 atoms): 2,225 to 6,183 s each on 4 vCPUs (AMD EPYC, Intel Xeon).", "r²SCAN relaxation in our DFT code, 128 runs (164 atoms): 113 to 864 s each on 16 vCPUs (AMD EPYC, Intel Xeon).", "HSE06 single point in our DFT code, 4 runs (164 atoms): 510 to 821 s each on 16 vCPUs (AMD EPYC, Intel Xeon)."]}